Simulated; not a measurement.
{"formula": "PbZnO3", "space_group": "R3c", "property": "lattice thermal conductivity", "of": {"temperature_K": 300}, "method": {"name": "the phonons' Boltzmann equation with three-phonon, four-phonon and isotope scattering, and wave-like tunnelling between branches, on forces from r²SCAN", "program": "The DFT code, phono3py 4.13 and FourPhonon 1.3, with our own scripts for the force constants", "known_error": "In our test of r²SCAN near 300 K on 44 crystals that are bonded in three dimensions, it lay typically 13% above single crystals' measured values and 50% above polycrystals', and one in ten was off by a factor of 2."}, "notes": ["The crystal is taken as perfectly ordered, and any mixing of its elements on one kind of site, as in a solid solution, would usually lower the conductivity, and greatly if their masses differ widely.", "The conductivity is a mean over directions, for the perfect lattice as it is at 0 K, whether or not that survives to this temperature.", "The force constants were fitted to the forces in 142 randomly displaced supercells, without the long-range forces of Born charges, for which the crystal's gap in r²SCAN is too narrow.", "The strongest bonds set the cubic forces' share, which says little of a loosely held atom.", "The carriers' medians are weighted by the heat that each mode carries, and that of the free path needn't be the product of the other two. These medians follow whichever modes still carry the heat, so more scattering can raise them.", "Branches are counted from the lowest at each wavevector.", "The phonons' mesh has 1,089 wavevectors, and a listed mode's share of the heat is that of all its equivalent wavevectors together. The modes nearest Γ also stand for the longer waves that the mesh misses, so their shares, and those of the lowest frequencies, depend on the mesh.", "Tunnelling between branches is in the conductivity, and is left out of the shares of the heat and of the medians.", "Wavevectors q are in the reciprocal axes of the conventional cell.", "The vibrations are calculated without spin–orbit coupling, which can shift them with such heavy atoms.", "The remaining notes are on the crystal's structure and ground state.", "The gap of an oxide of Zn, Cd, In or tetravalent Sn in r²SCAN is often half the real one."], "structure": {"cell": {"a": 5.429, "c": 14.352}, "sites": [["Pb", "6a", 0, 0, 0], ["Zn", "6a", 0, 0, 0.218], ["O", "18b", 0.042, 0.3595, 0.2749]], "relaxed_in": "r²SCAN", "starting_structure": "a calculated one from the Materials Project"}, "values": {"conductivity_W_per_m_K": 5.5, "conductivity_by_axis_W_per_m_K": {"a": 5.6, "b": 5.6, "c": 5.3}, "isotopically_pure_conductivity_W_per_m_K": 5.5, "conductivity_in_100_nm_grains_W_per_m_K": 3.5, "conductivity_by_axis_within_one_100_nm_grain_W_per_m_K": {"a": 3.5, "b": 3.5, "c": 3.5}, "frequency_below_which_heat_is_carried_in_100_nm_grains_cm-1": {"50%": 66, "90%": 253}, "percent_of_heat_by_the_lowest_three_branches_in_100_nm_grains": 71, "lattice_thermal_diffusivity_mm2_per_s": 2.0, "isochoric_heat_capacity_MJ_per_m3_K": 2.79, "heat_carriers": {"median_free_path_nm": 46, "median_speed_km_per_s": 2.4, "median_lifetime_ps": 17, "percent_of_heat_capacity_that_carries_half_the_heat": 0.63}, "frequency_below_which_heat_is_carried_cm-1": {"50%": 48, "90%": 148}, "percent_of_heat_by_frequency_cm-1": {"0 to 50": 53, "50 to 100": 31, "100 to 150": 6, "150 to 200": 2, "200 to 250": 1, "250 to 300": 2, "over 300": 4}, "percent_of_heat_by_branch": {"1": 21, "2": 32, "3": 29, "4": 2, "5": 2, "6": 4, "7 to 30": 11}, "modes_that_carry_the_most_heat": [{"branch": 3, "at": "q = (1/11, 0, 0)", "equivalent_wavevectors": 6, "frequency_cm-1": 35, "speed_km_per_s": 5.3, "lifetime_ps": 58, "percent_of_heat": 9.4}, {"branch": 2, "at": "q = (1/11, 0, 0)", "equivalent_wavevectors": 6, "frequency_cm-1": 17, "speed_km_per_s": 2.7, "lifetime_ps": 130, "percent_of_heat": 5.4}, {"branch": 2, "at": "q = (1/11, 0, 1/3)", "equivalent_wavevectors": 6, "frequency_cm-1": 25, "speed_km_per_s": 2.5, "lifetime_ps": 95, "percent_of_heat": 3.5}, {"branch": 1, "at": "q = (0, 1/11, 1/3)", "equivalent_wavevectors": 6, "frequency_cm-1": 25, "speed_km_per_s": 2.4, "lifetime_ps": 97, "percent_of_heat": 3.4}, {"branch": 3, "at": "q = (0, 0, 1/3)", "equivalent_wavevectors": 2, "frequency_cm-1": 34, "speed_km_per_s": 4.4, "lifetime_ps": 60, "percent_of_heat": 3.2}, {"branch": 1, "at": "q = (1/11, 0, 0)", "equivalent_wavevectors": 6, "frequency_cm-1": 16, "speed_km_per_s": 2.4, "lifetime_ps": 69, "percent_of_heat": 2.4}, {"branch": 3, "at": "q = (0, 1/11, 1/3)", "equivalent_wavevectors": 6, "frequency_cm-1": 47, "speed_km_per_s": 4.7, "lifetime_ps": 18, "percent_of_heat": 2.3}, {"branch": 3, "at": "q = (1/11, 0, 1/3)", "equivalent_wavevectors": 6, "frequency_cm-1": 48, "speed_km_per_s": 4.8, "lifetime_ps": 17, "percent_of_heat": 2.3}], "heat_capacity_weighted_anharmonic_linewidth_percent_of_frequency": 3.0, "cubic_forces_at_classical_thermal_displacements_percent_of_harmonic": 17, "four_phonon_percent_of_heat_carrying_phonons_scattering": 10, "tunnelling_percent_of_conductivity": 6}, "ground_state": {"method": "r²SCAN", "program": "dft", "energy_above_hull_meV_per_atom": 12, "magnetic_order": "none"}, "notes_on_the_results": {"notes": ["The conductivity would be 10% higher without four-phonon scattering, and unchanged in the relaxation-time approximation.", "Our own correction for the longest sound waves, which phono3py's mesh samples poorly, gives 14% of the conductivity.", "The grains' walls are taken to scatter every phonon. The conductivity in grains includes 0.36 W/(m K) of tunnelling, which was calculated again with the walls' scattering added to the modes' widths. The values by axis within one grain include tunnelling.", "Tunnelling isn't calculated again for the mean values without four-phonon scattering and with one isotope of each element, but is held at 0.36 W/(m K).", "By the fitted force constants, the lowest optical mode at Γ is 102 cm⁻¹, moving the atoms mostly along c, with 52% of its kinetic energy on Pb and 47% on Zn; and the lowest mode of the waves that double the cell, at q = (0, 1/2, 1), is 66 cm⁻¹, with 67% of its kinetic energy on Pb, 22% on Zn and 10% on O. A mode can be low because its atoms are heavy, so these shares needn't show which atom is held most loosely.", "A separate calculation of its harmonic spectrum, by frozen waves, found no imaginary mode at its own wavevectors."]}, "run_times": {"this_property": ["Drawing of randomly displaced supercells: 2 s on 4 vCPUs (AMD EPYC).", "r²SCAN single point, 146 runs: from 11 s (30 atoms, 50 k-points) to 48 s (50 atoms, 50 k-points) on 16 vCPUs, summing to 47 min.", "phono3py and FourPhonon, phonon Boltzmann transport with three-phonon scattering and randomly sampled four-phonon processes, after a fit of force constants to given forces (10 atoms, 1,089 three-phonon q-points): 3.8 min on 16 vCPUs (AMD EPYC).", "Together these used 14 vCPU-hours."]}}